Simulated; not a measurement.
{"property": "XPS core-level shifts at a defect", "host": "rutile GeO₂", "formula": "GeO2", "space_group": "P4_2/mnm", "defect": "Ga on a site of Ge next to a vacancy of O", "symbol": "Ga_Ge–v_O(-1)", "charge": -1, "series": ["Core-level shifts of Ga in rutile GeO₂", "Core-level shifts of the host's atoms around a guest on a site of Ge next to a vacancy of O in rutile GeO₂"], "method": "Every value is calculated by DFT, and not measured, in the plane-wave PAW program VASP 6.6.1. The cell has 144 sites, on a lattice from r²SCAN in our DFT code, with one mean-value k-point, a cutoff of 410 eV, a finer grid for the density than usual and the PAW files Ga_d_GW, Ge_d_GW and O. The start is the lowest state of this charge in an earlier search of many sites, shapes and spins, in r²SCAN and HSE06. Its relaxation is in the meta-GGA r²SCAN, as a closed shell. That state's bonds, charges and core levels are used to choose at most three atoms, within 5.5 Å of the defect. On that structure, r²SCAN, the screened hybrid HSE06 and the GGA PBEsol give each one's binding energy as the difference of two total energies (ΔSCF), without and with a whole core hole. Its electron leaves the cell, the valence electrons relax, and the atoms and the other core electrons are held. The hole has no spin, and there is no spin–orbit coupling. Such an energy holds a constant of the PAW file, so only its shift is given, from a reference in the same supercell. Our own code aligns each cell with the perfect one by its far atoms' core levels, and takes out the potential of a charged defect's images, as Kumagai and Oba's point charges (Phys. Rev. B 89, 195205) in the crystal's calculated static permittivity. Bader charges are from critic2, with the smooth valence density summed in the whole density's basins, so they can differ from all-electron ones. The warm-ups start from neutral atoms' density, which in a charged cell draws a harmless warning from VASP's mixer (BRMIX).", "definitions": "A positive shift is to a higher binding energy. It's that between two peaks of one sample, with one Fermi level, in the limit of few defects. A defect that moves the Fermi level also moves all the peaks together, which isn't counted. A charged defect's own potential is counted, with no screening by free carriers or by a nearby defect of the other sign. The initial-state part is from the Kohn–Sham core level in the ground state, and the screening part is the rest, which is negative where the electrons screen the hole better than at the reference. The final state is the one that an SCF with a closed shell reached, and there are no satellites, widths or intensities. Few atoms lie beside a dilute defect, so a shift doesn't show that its peak could be seen. A small v is a vacancy.", "lab_check": "This method missed its lab check, whose mark was a mean miss of 25%. On 36 shifts of a host's atom with one or two known bonds changed, r²SCAN's mean miss was 0.63 eV, or 56% of the measured shifts' mean size (59% in HSE06 and 52% in PBEsol). Of the 34 that were measured at 0.3 eV or more, it gave 33 the right sign and 1 almost no shift, but it gave the smaller shift of Si–H in silicon the wrong sign. All are lines of O, C, Si, Ge or As, so no metal's line was checked, and none was measured at a lone defect in a bulk crystal. They are of the same bond at a surface, at an interface or in a film, where its strain, screening and charge differ. Our shift was too large in 13 of the 14 where our defect was charged (mostly O–H), and too small in 15 of the 22 where it was neutral. On 6 shifts between two forms of a guest, mostly in heavily doped or implanted samples, r²SCAN's mean miss was 2.55 eV (89%), with every sign right. Most of that miss is from two shifts in SiO₂ between forms of opposite charge, which it made about 2.5 times too large.", "known_error": "In our tests in r²SCAN, a cell about twice as large moved 35 shifts at 16 charged defects by a mean 0.02 eV (1.5% of their mean size) and at most 0.08, and 12 shifts at 6 neutral ones by a mean 0.04 eV (6%) and at most 0.15, at a deep defect in silicon. A cutoff of 600 eV with harder PAW files for the light elements moved 20 shifts by a mean 0.01 eV (0.7%). Like atoms' core levels in the perfect cells differ by up to 0.04 eV, and mostly by under 0.01, so a shift of under 0.1 eV means little. Searching 61 defects again, with three times the random moves, found a lower state at 7 of their 183 stable charges (4%).", "notes": ["Any electrons in the empty site are counted in its neighbours' Bader charges, and can be shared out unevenly among like atoms, so only their sum is reliable."], "lines": [{"line": "Ga 2p", "atom": "Ga1", "which": "the defect's own Ga", "neighbours_in_r²SCAN": "5 O at 1.87 to 1.91 Å", "Bader_charge_in_r²SCAN_e": 1.96, "against": "the line of Ga_Ge(-1) in the same crystal", "shift_eV": {"r²SCAN": 0.34, "HSE06": 0.36, "PBEsol": 0.33}, "agreement_between_methods": "The three methods agree on the sign. They span 0.03 eV, or 9% of their mean size.", "parts_in_r²SCAN_eV": {"initial_state": 0.53, "screening": -0.19}, "alignment_and_images_included_in_r²SCAN_eV": -0.03, "reference_sites_in_r²SCAN": [{"neighbours": "6 O at 1.94 to 1.96 Å", "Bader_charge_e": 2.04}]}, {"line": "O 1s", "atom": "O7", "which": "the O whose bonds the defect changes most, or one of several such, which is on or near a site of its own, 1.9 Å from the nearest part of the defect", "neighbours_in_r²SCAN": "2 Ge at 1.86 to 1.87 Å and 1 Ga at 1.91 Å", "Bader_charge_in_r²SCAN_e": -1.3, "against": "the line of O in the perfect crystal", "shift_eV": {"r²SCAN": -0.59, "HSE06": -0.6, "PBEsol": -0.55}, "agreement_between_methods": "The three methods agree on the sign. They span 0.05 eV, or 9% of their mean size.", "parts_in_r²SCAN_eV": {"initial_state": -0.56, "screening": -0.03}, "alignment_and_images_included_in_r²SCAN_eV": -0.28, "reference_sites_in_r²SCAN": [{"neighbours": "3 Ge at 1.88 to 1.91 Å", "Bader_charge_e": -1.29}]}, {"line": "Ge 2p", "atom": "Ge2", "which": "the Ge whose bonds the defect changes most, or one of several such, which is on or near a site of its own, 1.8 Å from the nearest part of the defect", "neighbours_in_r²SCAN": "5 O at 1.91 to 1.95 Å", "Bader_charge_in_r²SCAN_e": 1.97, "against": "the line of Ge in the perfect crystal", "shift_eV": {"r²SCAN": -1.08, "HSE06": -1.09, "PBEsol": -0.99}, "agreement_between_methods": "The three methods agree on the sign. They span 0.10 eV, or 9% of their mean size.", "parts_in_r²SCAN_eV": {"initial_state": -0.49, "screening": -0.59}, "alignment_and_images_included_in_r²SCAN_eV": -0.28, "reference_sites_in_r²SCAN": [{"neighbours": "6 O at 1.88 to 1.91 Å", "Bader_charge_e": 2.58}]}], "structure_in_r²SCAN": {"shape": "One Ga lies on a 6-fold site of Ge, with 5 O at 1.87 to 1.91 Å. A 3-fold site of O is empty, 2.04 Å from the Ga.", "largest_force_eV_per_Å": 0.03, "triplet_above_the_closed_shell_at_this_structure_and_k_point_eV": 2.26, "nearest_and_most_shifted_atoms": {"columns": "atom, x, y and z (Å from the defect's middle), Bader charge (e), and initial-state shift (eV; Ga 2p, Ge 2p and O 1s) from its own site in the perfect crystal, or for one of the defect's own atoms from its reference", "rows": ["Ga1 0.721 0.721 0.000 +1.96 +0.53", "Ge2 -1.533 -1.533 1.324 +1.97 -0.49", "Ge3 -1.533 -1.533 -1.324 +1.97 -0.49", "O4 2.045 2.045 0.000 -1.30 -0.50", "O5 -0.277 1.462 1.456 -1.30 -0.56", "O6 1.462 -0.276 -1.456 -1.30 -0.56", "O7 1.462 -0.276 1.456 -1.30 -0.56", "O8 -0.276 1.462 -1.456 -1.30 -0.56", "O9 -2.503 -2.503 0.000 -1.28 -0.60", "O10 -2.935 -0.201 1.420 -1.29 -0.26", "O11 -0.201 -2.935 1.420 -1.29 -0.27", "O12 -0.201 -2.935 -1.420 -1.29 -0.26", "O13 -2.935 -0.201 -1.420 -1.29 -0.26", "Ge14 0.618 0.618 2.855 +2.58 -0.39", "Ge15 0.618 0.618 -2.855 +2.58 -0.40", "O16 -0.719 -0.719 2.866 -1.28 -0.37"]}, "references": {"Ga_Ge(-1)": "One Ga lies on a 6-fold site of Ge, with 6 O at 1.94 to 1.96 Å."}, "primitive_cell_Å": ["0.0000 0.0000 2.8701", "4.4116 0.0000 0.0000", "0.0000 4.4116 0.0000"], "supercell_matrix": [[3, 0, 2], [-3, 2, 0], [-3, 0, 2]], "nearest_image_Å": 12.3}, "run_times": ["r²SCAN relaxation in VASP, with core levels and a triplet's single point, 2 runs (143 to 144 atoms): 596 to 866 s each on 16 vCPUs (AMD EPYC, Intel Xeon).", "r²SCAN relaxation of the perfect cell in VASP, with core levels (144 atoms): 446 s on 16 vCPUs (AMD EPYC).", "r²SCAN single point in VASP, and its Bader charges in critic2, 3 runs (143 to 144 atoms): 432 to 477 s each on 16 vCPUs (AMD EPYC, Intel Xeon).", "r²SCAN single points without a core hole and with each, in VASP, from a semilocal warm-up, 4 runs (143 to 144 atoms): 334 to 1,217 s each on 16 vCPUs (AMD EPYC, Intel Xeon).", "HSE06 single point without a core hole, in VASP, from a semilocal warm-up, 3 runs (143 to 144 atoms): 814 to 1,322 s each on 16 vCPUs (AMD EPYC, Intel Xeon).", "HSE06 single point with a core hole, in VASP, from a semilocal warm-up, 6 runs (143 to 144 atoms): 765 to 1,470 s each on 16 vCPUs (AMD EPYC, Intel Xeon).", "PBEsol single points without a core hole and with each, in VASP, from a semilocal warm-up, 4 runs (143 to 144 atoms): 226 to 449 s each on 16 vCPUs (AMD EPYC, Intel Xeon).", "PBEsol single point without a core hole, in VASP, from a semilocal warm-up (144 atoms): 263 s on 16 vCPUs (AMD EPYC)."]}